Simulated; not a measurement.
{"formula": "Y4Ni2Pd", "space_group": "I-42d", "property": "optical response and colour of a metal", "method": {"name": "r²SCAN", "program": "dft", "known_error": "In our tests on 21 metals, its reflectance near 633 nm missed the measured one by 4 percentage points in the median, but by 19 to 28 in copper, TiN and AuAl₂, and in an earlier test by 38 in VN."}, "notes": ["The spectrum is that of independent particles, without local fields or spin–orbit coupling. The free electrons' damping isn't calculated, but taken as 0.1 eV. The transitions between bands are smeared by 0.1 eV, and their lifetimes, which would smooth peaks and dips, are left out.", "A reflectance is a flat surface's at normal incidence, and the colour is that of its mirror reflection in daylight. They and ε are means over polarisations. The film is free-standing and has that mean ε, and the sunlight is AM1.5G. The sphere is far smaller than the wavelength, and a value for a range is a mean over photon energy.", "The lowest plasmon is taken as the first energy at which ε₁ rises through zero with an ε₂ under 2, or under 5 if that zero is sharp. The strongest peak of energy loss can lie far higher. Over 8 eV ε₁ often grazes zero, so the plasmon can be many eV wide, and another zero could have counted. Its energy hasn't been tested against measurement."], "structure": {"cell": {"a": 8.665, "c": 8.437}, "sites": [["Y", "16e", 0.0591, 0.1876, 0.3215], ["Ni", "8d", 0.3775, 0.25, 0.125], ["Pd", "4a", 0, 0, 0]], "relaxed_in": "r²SCAN", "starting_structure": "a calculated one from the Alexandria database"}, "values": {"unscreened_plasma_energy_of_free_electrons_eV": 1.95, "polarisation_of_plasmon_and_onset": "none, as they are those of the mean ε", "lowest_plasmon_eV": 11.83, "interband_onset_eV": null, "reflectance_percent": {"450 nm": 56, "550 nm": 54, "633 nm": 59, "650 nm": 60}, "permittivity_at_633_nm": {"ε1": -5.5, "ε2": 18}, "interband_ε2": {"0.5 eV": 86, "0.75 eV": 49, "1 eV": 33, "1.25 eV": 29, "1.5 eV": 27, "2 eV": 18, "3 eV": 10, "5 eV": 5.5}, "plasmonic_quality_−ε1/ε2_at_633_nm": 0.3, "colour_CIELAB": {"L*": 79, "a*": 3, "b*": 1, "C*": 3}, "sunlight_absorbed_by_an_opaque_piece_percent": 40, "daylight_through_a_10_nm_film_percent": 27, "width_of_hyperbolic_range_eV": 0.0, "absorption_of_a_small_sphere_in_water_um2_per_um3": {"400 to 700 nm": 19, "700 to 1350 nm": 5.2}, "mean_interband_ε2_from_800_to_2500_nm": 41}, "ground_state": {"method": "r²SCAN", "program": "dft", "energy_above_hull_meV_per_atom": 85, "magnetic_order": "none"}, "notes_on_the_results": {"notes": ["The free electrons' plasma energy is 1.95 eV (1.9 across c and 2.0 along c). With the transitions between bands, the lowest plasmon lies at 11.83 eV, where the mean ε₁ rises through zero and ε₂, with the free electrons' part, is 0.88.", "The mean ε₂ of the transitions between bands is already over 1 at 0.3 eV, the lowest energy that is looked at, so no onset is given. A clear window, in which it stays under 1 just above the plasmon, is looked for only where the plasmon lies under 5 eV.", "At 633 nm, depending on the polarisation, it reflects 60% across c and 57% along c, a contrast of 4 points by the unrounded values.", "The absorption of a small sphere of it in water has no strong, clear peak between 0.5 and 5 eV, but rises to 90 μm² per μm³ by 5 eV. The sphere's plasmon needs ε₁ near −3.5 and a small ε₂.", "From 1.39 eV to 1.49 eV, ε₁ is negative for one polarisation and positive for another. But to count as hyperbolic it has to be larger in size than ε₂ in both, and no such range is 0.05 eV wide. Within that stretch it comes nearest at 1.44 eV, where ε is −3.2 + 28i across c and 0.56 + 27i along c."]}, "run_times": {"this_property": ["r²SCAN single point with independent-particle optics (14 atoms, 192 k-points, 258 bands, k·p interpolation between the k-points): 6.3 min on 4 vCPUs (Intel Xeon)."]}}